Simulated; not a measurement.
{"formula": "K2Fe2O(BO3)2", "space_group": "P321", "property": "magnetic ground state among collinear orders", "method": {"name": "r²SCAN+U (U = 2.5 eV on Fe)", "program": "dft", "known_error": "On oxides and halides with a U in our tests, it told rightly whether a magnet has a net moment or is an antiferromagnet in 158 of 184, missed measured ordered moments by 0.3 μB on average, and gave an order to 10 of 11 that really have none. Its competing phases and elements may have used any of our builds. Put on one zero, their energies agreed within 0.13 meV per atom in nine of ten, but about one magnetic run in fifty ended in another state."}, "notes": ["The moments are spins alone, and a site's is that within a sphere whose radius is about 0.4 of its atom's shortest bond.", "A label such as Fe1 counts that element's sites, in the structure's order.", "In our tests on oxides, the gap in r²SCAN with a U missed measured ones by 0.5 eV on average, and was about as often too wide as too narrow."], "caution": "Some of these results are doubtful; see the notes after them.", "values": {"magnetic_order": "ferrimagnetic", "kind_of_order_is_decided_in_this_method": true, "net_moment_μB_per_formula_unit": 0.0, "site_moments_μB": {"Fe1": [3.7, -3.7], "Fe2": 3.7, "Fe3": -3.7, "O3": [0.09, -0.09], "O4": 0.1, "O5": -0.09}, "list_of_orders": [{"order": "spins opposed in all of the Fe1–Fe1 pairs at 3.68 Å, all of the Fe2–Fe3 pairs at 3.69 Å, none at 4.99 Å, all at 5.06 Å and none of the Fe1–Fe3 pairs at 5.08 Å", "energy_meV_per_magnetic_atom": -133}, {"order": "the ground state's order (spins opposed in all of the Fe1–Fe1 pairs at 3.68 Å, all of the Fe2–Fe3 pairs at 3.69 Å, all at 4.99 Å, all at 5.06 Å and half of the Fe1–Fe3 pairs at 5.08 Å)", "energy_meV_per_magnetic_atom": -132}, {"order": "spins opposed in all of the Fe1–Fe1 pairs at 3.68 Å, all of the Fe2–Fe3 pairs at 3.69 Å, all at 4.99 Å, 2/3 at 5.06 Å and 2/3 of the Fe1–Fe3 pairs at 5.08 Å", "energy_meV_per_magnetic_atom": -132}, {"order": "parallel spins", "energy_meV_per_magnetic_atom": 0}]}, "structure": {"cell": {"a": 8.771, "c": 8.58}, "sites": [["K", "3e", 0.3491, 0, 0], ["K", "3f", 0.3226, 0, 0.5], ["Fe", "2c", 0, 0, 0.2112], ["Fe", "2d", "1/3", "2/3", 0.3071], ["Fe", "2d", "1/3", "2/3", 0.731], ["B", "6g", 0.001, 0.6658, 0.7583], ["O", "1a", 0, 0, 0], ["O", "2d", "1/3", "2/3", 0.519], ["O", "6g", 0.0703, 0.8394, 0.2804], ["O", "6g", 0.1009, 0.5863, 0.2411], ["O", "6g", 0.1763, 0.7417, 0.7973]], "relaxed_in": "r²SCAN+U (U = 2.5 eV on Fe)", "starting_structure": "a measured one from the Crystallography Open Database"}, "ground_state": {"method": "r²SCAN+U", "program": "dft", "energy_above_hull_meV_per_atom": 18}, "notes_on_the_results": {"notes": ["By their coarse meshes of k-points, the list's energies can be several meV off.", "Its opposed Fe moments are equal, as in an antiferromagnet, and it counts as ferrimagnetic only because no symmetry relates their sites. Spins are opposed in all of the Fe1–Fe1 pairs at 3.62 Å and in all of the Fe2–Fe3 pairs at 3.64 Å. The pairs that O bridges at over 140° are Fe–O–Fe at 3.63 Å (180°), all opposed.", "No state is clearly lower than this one, of those found from 45 collinear starts. The list's distances and energies, per Fe, are from rougher runs with fewer k-points, on the structure relaxed from parallel spins. With the two compared states relaxed and with the full k-points, this state lies 140 meV per Fe below parallel spins. The list leaves out further states, from −132 up."]}}